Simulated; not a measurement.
{"formula": "CuIrS2", "space_group": "P2_1/m", "property": "effective masses", "method": {"name": "r²SCAN without spin–orbit coupling or phonons, as the bare bands' conductivity masses, averaged over each edge's carriers at 300 K", "program": "The DFT code and BoltzTraP2 26.3.1"}, "notes": ["A carrier's mass is the harmonic mean over directions.", "The distance to the next band is the least at one k-point, among the states within 0.1 eV of the edge.", "Coordinates of k are in the reciprocal axes of the conventional cell.", "The remaining notes are on the crystal's structure and ground state.", "r²SCAN puts Cu's and Ag's filled d levels too high, so such a compound's gap is typically 0.6 to 1.1 eV too narrow, and can close."], "caution": "Some of these results are doubtful; see the notes after them.", "structure": {"cell": {"a": 6.198, "b": 3.582, "c": 6.909, "beta": 107.37}, "sites": [["Cu", "2e", 0.1994, 0.25, 0.0029], ["Ir", "2e", 0.7494, 0.25, 0.4919], ["S", "2e", 0.1353, 0.25, 0.6799], ["S", "2e", 0.3504, 0.25, 0.3259]], "relaxed_in": "r²SCAN", "starting_structure": "a calculated one from the Alexandria database"}, "values": {"electron_mass_mₑ": 0.4, "electron_masses_by_direction_mₑ": {"at 7° from the normal to the bc plane": 0.47, "across that direction": 0.38}, "electron_density_of_states_mass_mₑ": 1.2, "effective_density_of_conduction_states_at_300_K_per_cm3": 3.2e+19, "conduction_bottom_at": "near k = (0.29, 0.29, −0.39)", "distance_to_the_next_conduction_band_eV": 0.52, "hole_mass_mₑ": 0.87, "hole_masses_by_direction_mₑ": {"at 7° from c": 0.61, "along b": 0.93, "at 7° from the normal to the bc plane": 1.3}, "hole_density_of_states_mass_mₑ": 3.3, "effective_density_of_valence_states_at_300_K_per_cm3": 1.5e+20, "valence_top_at": "near k = (0.12, 0.19, −0.47)", "distance_to_the_next_valence_band_eV": 0.15}, "ground_state": {"method": "r²SCAN", "program": "dft", "energy_above_hull_meV_per_atom": 51, "magnetic_order": "none"}, "notes_on_the_results": {"notes": ["The gap of these bands, 1.13 eV, is well under HSE06's with spin–orbit coupling, 1.95, so their edges may be other states than the real ones, or have other shapes."], "on_the_method": {"known_error": "These bands' gap is far from HSE06's, which our tests don't cover, and a light band's mass can then be off by a factor of two or more."}}, "run_times": {"this_property": ["r²SCAN single point with band energies, 2 runs (8 atoms, 72 k-points): 8 s (bands at 2 k-points) and 11 s (bands at 109 k-points) on 4 vCPUs (AMD EPYC).", "r²SCAN single point with band energies, 4 runs (8 atoms, 72 k-points): from 7 s (bands at 277 k-points) to 11 s (bands at 320 k-points) on 16 vCPUs, summing to 34 s.", "BoltzTraP2, band interpolation and Boltzmann transport (8 atoms, 5 bands, 598 irreducible k-points): 11 s on 4 vCPUs (AMD EPYC).", "Together these used 11 vCPU-minutes."]}}